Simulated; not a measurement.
{"material": "amorphous C₆₂Si₃₈ at 2.324 g/cm³", "nominal_atomic_percent": {"C": 62.0, "Si": 38.0}, "how_its_cells_were_made": "Learned potentials (NEPs) cooled 6 melts of about 100 atoms (starting temperature 3500 to 4100 K) at 8.1 to 36 K/ps, at the stated density. Of several coolings of each, the amorphous one of lowest energy was annealed by the learned potential PET-MAD. The amorphous ones were 2 from NEP89 and 3 from the NEP fitted to PBEsol. VASP, in r²SCAN+rVV10 without spin, then relaxed each glass's atoms at 0 K. Springs hindered gas molecules from forming while it was hot. The density is an input. So fast a quench leaves far more dangling bonds than a real film has, and the composition may really crystallise or unmix.", "remarks": ["Some of these results are doubtful; see the notes after them."], "cells": 5, "density": {"method": "It's an input.", "g_per_cm3": 2.32}, "pressure": {"method": "The static pressure at that density, in r²SCAN+rVV10 by our DFT code.", "known_error": "It was within 1.5 GPa of VASP's in 19 films. It depends on the quench, and isn't a prediction of a deposited film's stress.", "gpa": -5.8}, "thermal_conductivity": {"method": "Calculated by the harmonic theory of Allen and Feldman, in r²SCAN+rVV10 without spin, by our plane-wave PAW DFT code. That relaxed each cell's atoms again at its volume, to 0.003 eV/Å, and found its force constants by perturbation theory, at 500 eV and the k-point (¼, ¼, ¼). They were interpolated to 4×4×4 wavevectors. The long-ranged forces of the Born charges are left out in every cell, where the filled and empty levels at that k-point, which may be a defect's, lie within 0.5 eV, and the levels there are smeared by 0.05 eV. A mode's diffusivity sums its couplings to the others by the heat flux, and we gave that sum's delta function a Gaussian's standard deviation of 1.7 to 1.8 meV, which is four spacings of the lower half of the modes. The modes have Bose–Einstein statistics, and the structure is frozen at every temperature. Anharmonicity, the long free paths of sound waves, any electrons' heat and a film's interfaces are left out.", "known_error": "It failed its check, and can read far too low. For 17 films of silicon nitride, silicon and carbon at room temperature, it gave a median 0.7 of the measured value, and 0.4 to 1.0 for eight in ten. It told them apart no better than one constant does. Hydrogenated silicon came out at a third of the measured value, and a bulk diamond-like carbon at under a tenth. Three carbon films read 0.8 to 1.5 at room temperature, and 0.4 to 0.9 at 100 K.", "numerical_tests": "In tests on ten networks' cells, more k-points moved the value at 300 K by 1% or less, and the Born charges' forces by up to 3%. Twice the atoms raised silicon's by 11%. VASP's force constants, with our own sum, agreed within about 1% in one cell.", "cautions": ["Some of these results are doubtful; see the notes after them."], "at_300_k_w_per_m_k": 1.05, "its_standard_error_over_the_cells": 0.02, "by_cell_at_300_k_w_per_m_k": {"1": 1.05, "2": 1.08, "3": 1.01, "4": 1.11, "5": 0.996}, "thermal_diffusivity_at_300_k_mm2_per_s": 0.577, "by_temperature_w_per_m_k": {"100 K": 0.435, "150 K": 0.678, "200 K": 0.85, "250 K": 0.967, "300 K": 1.05, "400 K": 1.15, "500 K": 1.21, "600 K": 1.24}, "notes_on_the_results": {"cautions": ["In every cell, halving or doubling the Gaussian changes the value at 100 K by 14 to 21%."]}}, "minimum_thermal_conductivity": {"method": "Cahill and Pohl's formula, for comparison, with the speeds of sound from Voigt's averages of VASP's r²SCAN+rVV10 elastic constants. For those a learned potential proposed how the ions follow a strain.", "known_error": "For 17 films, the value at 300 K was a median 0.75 of the measured one, and 0.55 to 1.5 for eight in ten. It told them apart no better than one constant does.", "longitudinal_and_transverse_speeds_km_per_s": [9.52, 5.78], "at_300_k_w_per_m_k": 1.5, "at_high_temperature_w_per_m_k": 2.1}, "thermodynamics": {"method": "Our harmonic sums over the same r²SCAN+rVV10 modes of our DFT code, at constant volume.", "known_error": "They weren't checked against measurements. They leave out anharmonicity, expansion, the glass transition and the configurational entropy.", "heat_capacity_j_per_g_k": {"100 K": 0.192, "150 K": 0.367, "200 K": 0.529, "250 K": 0.668, "300 K": 0.782, "400 K": 0.951, "500 K": 1.06, "600 K": 1.14}, "vibrational_entropy_at_300_k_j_per_k_and_mole_of_atoms": 10.7, "zero_point_energy_mev_per_atom": 110.0}, "vibrations": {"method": "Our sums over the same harmonic r²SCAN+rVV10 modes and Allen–Feldman diffusivities of our DFT code, with the cells pooled. A participation ratio is 1 where all atoms share a mode's energy equally.", "known_error": "They weren't checked against measurements. In four cells of various glasses, VASP's wavenumbers agreed within about 5 cm⁻¹ (root mean square). So small a cell describes the lowest band poorly, and overstates a localised mode's participation ratio.", "columns": ["per cent of the modes", "their mean diffusivity in mm²/s", "per cent of the conductivity at 300 K", "their mean participation ratio at Γ"], "by_wavenumber_per_cm": {"0 to 100": [1.1, 2.653, 9.1, 0.1], "100 to 200": [7.2, 1.05, 22.1, 0.36], "200 to 300": [12.4, 0.784, 26.2, 0.41], "300 to 400": [13.9, 0.636, 21.4, 0.41], "400 to 500": [11.6, 0.472, 11.6, 0.42], "500 to 600": [11.0, 0.266, 5.2, 0.34], "600 to 700": [10.1, 0.152, 2.2, 0.22], "700 to 800": [9.6, 0.107, 1.2, 0.16], "800 to 900": [7.1, 0.092, 0.6, 0.11], "900 to 1000": [4.2, 0.089, 0.3, 0.08], "1000 to 1100": [2.5, 0.054, 0.1, 0.06], "1100 to 1200": [1.9, 0.026, 0.0, 0.07], "1200 to 1300": [2.6, 0.036, 0.0, 0.06], "1300 to 1400": [2.1, 0.045, 0.0, 0.05], "1400 to 1500": [1.7, 0.062, 0.0, 0.06], "1500 to 1600": [0.6, 0.02, 0.0, 0.04], "1600 to 1700": [0.1, 0.0, 0.0, 0.02], "1700 to 1800": [0.1, 0.0, 0.0, 0.02], "1800 to 1900": [0.2, 0.0, 0.0, 0.02], "2100 to 2200": [0.1, 0.0, 0.0, 0.02]}}, "notes_on_the_results": {"remarks": ["1 of the 6 melts ended with crystallites or stacked layers, and is left out."]}, "run_times": ["r²SCAN+rVV10 relaxation, perturbation theory and Allen–Feldman sums in our DFT code, 5 runs (100 atoms): 393 to 553 s each on 16 vCPUs (AMD EPYC)."]}